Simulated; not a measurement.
{"formula": "La4Ti5O2S12", "space_group": "Amm2", "property": "relaxed structure and formation energy", "method": {"name": "r²SCAN", "program": "dft", "known_error": "On compounds other than oxides and halides in our tests, it missed measured formation enthalpies by 0.06 eV per atom and volumes by 1.6% on average. Its competing phases and elements may have used any of our builds. Put on one zero, their energies agreed within 0.13 meV per atom in nine of ten, but about one magnetic run in fifty ended in another state."}, "notes": ["A learned potential took the relaxation's first steps, and DFT finished it. No distortion of lower symmetry was looked for, except any that an order of spins or orbitals brings, so the crystal may be unstable against one.", "The hull is built from a list of measured and predicted phases of these elements, in the same method. Most of those were relaxed by a learned potential and then loosely by DFT, which in a few left the potential's cell as it was.", "In our tests the cohesive energies of 22 transition metals missed by 0.4 eV per atom on average, and a compound carries its elements' errors in proportion.", "A label such as La1 counts that element's sites, in the structure's order.", "r²SCAN can choose the wrong magnetic order, or give one to a crystal that really has none."], "caution": "Some of these results are doubtful; see the notes after them.", "structure": {"cell": {"a": 8.514, "b": 14.59, "c": 14.628}, "sites": [["La", "4c", 0.2592, 0, 0], ["La", "4c", 0.2667, 0, 0.4214], ["La", "8f", 0.2643, 0.2082, 0.2155], ["Ti", "2a", 0, 0, 0.2267], ["Ti", "2a", 0, 0, 0.7199], ["Ti", "4d", 0, 0.1804, 0.541], ["Ti", "4e", 0.5, 0.1016, 0.611], ["Ti", "4e", 0.5, 0.1034, 0.8152], ["Ti", "4e", 0.5, 0.2471, 0.962], ["O", "2b", 0.5, 0, 0.5235], ["O", "2b", 0.5, 0, 0.8993], ["O", "4e", 0.5, 0.1889, 0.7114], ["S", "2a", 0, 0, 0.5479], ["S", "2a", 0, 0, 0.8739], ["S", "4c", 0.27, 0, 0.2116], ["S", "4c", 0.318, 0, 0.7103], ["S", "4d", 0, 0.1276, 0.3484], ["S", "4d", 0, 0.1378, 0.087], ["S", "4d", 0, 0.1649, 0.7013], ["S", "4e", 0.5, 0.131, 0.0806], ["S", "4e", 0.5, 0.1312, 0.3448], ["S", "8f", 0.2823, 0.1708, 0.8821], ["S", "8f", 0.2851, 0.1736, 0.5375]], "relaxed_in": "r²SCAN", "before_relaxation": {"source": "a calculated one from the Alexandria database", "space_group": "Pm", "cell": {"a": 10.395, "b": 8.451, "c": 10.416, "beta": 90.03}, "sites": [["La", "2c", 0, 0.2307, 0], ["La", "2c", 0.0006, 0.2364, 0.412], ["La", "2c", 0.4098, 0.235, 0.9883], ["La", "2c", 0.4247, 0.2416, 0.4115], ["Ti", "1a", 0.2102, 0, 0.6986], ["Ti", "1a", 0.5014, 0, 0.7022], ["Ti", "1a", 0.7058, 0, 0.2056], ["Ti", "1a", 0.7083, 0, 0.9049], ["Ti", "1a", 0.7106, 0, 0.4954], ["Ti", "1a", 0.9105, 0, 0.7039], ["Ti", "1b", 0.0213, 0.5, 0.7305], ["Ti", "1b", 0.1899, 0.5, 0.1985], ["Ti", "1b", 0.6802, 0.5, 0.0282], ["Ti", "1b", 0.7025, 0.5, 0.6952], ["O", "1a", 0.5188, 0, 0.8915], ["O", "1a", 0.5228, 0, 0.5144], ["O", "1a", 0.8987, 0, 0.8945], ["O", "1a", 0.9006, 0, 0.5154], ["S", "1a", 0.2058, 0, 0.9368], ["S", "1a", 0.2098, 0, 0.4641], ["S", "1a", 0.4729, 0, 0.2018], ["S", "1a", 0.9468, 0, 0.205], ["S", "1b", 0.1875, 0.5, 0.9404], ["S", "1b", 0.211, 0.5, 0.4356], ["S", "1b", 0.478, 0.5, 0.1756], ["S", "1b", 0.5361, 0.5, 0.858], ["S", "1b", 0.5498, 0.5, 0.5337], ["S", "1b", 0.8576, 0.5, 0.879], ["S", "1b", 0.8832, 0.5, 0.5469], ["S", "1b", 0.9587, 0.5, 0.2031], ["S", "2c", 0.0573, 0.2193, 0.7049], ["S", "2c", 0.2139, 0.2271, 0.1978], ["S", "2c", 0.3667, 0.2188, 0.7007], ["S", "2c", 0.708, 0.2175, 0.0513], ["S", "2c", 0.7118, 0.1838, 0.7057], ["S", "2c", 0.7126, 0.2192, 0.3612]]}}, "values": {"formation_energy_eV_per_atom": -2.228, "energy_above_hull_meV_per_atom": 18, "cohesive_energy_eV_per_atom": 5.72, "band_gap_eV": 0.16, "gap_is_direct": false, "least_direct_gap_eV": 0.26, "density_g_per_cm3": 4.43, "volume_Å3_per_atom": 19.75, "magnetic_order": "ferromagnetic", "kind_of_order_is_decided_in_this_method": true, "net_moment_μB_per_formula_unit": 2.0, "dimensions_of_bonding": 3, "is_polar": true, "nearest_neighbours_Å": {"Ti–O": 1.94, "Ti–S": 2.25, "La–O": 2.49}, "neighbours": {"La1, La2 and La3": "1 O at 2.49 to 2.52 Å and 8 S at 2.88 to 3.25 Å", "Ti1 and Ti3": "6 S at 2.31 to 2.92 Å [TiS₆ octahedron, uneven bonds, angles 77 to 120°]", "Ti2": "6 S at 2.25 to 2.71 Å [TiS₆ octahedron, uneven bonds, angles 84 to 96°]", "Ti4": "2 O at 1.94 and 1.96 Å (172° apart), 4 S (2 at 2.37 and 2 at 2.59 Å) and 3 Ti (1 at 2.97, 1 at 2.99 and 1 at 3.10 Å) [TiO₂S₄ octahedron, angles 73 to 101°]", "Ti5": "2 O at 1.95 and 1.96 Å (169° apart), 4 S (2 at 2.32 and 2 at 2.65 Å) and 3 Ti (1 at 2.99, 1 at 3.00 and 1 at 3.02 Å) [TiO₂S₄ octahedron, uneven bonds, angles 72 to 106°]", "Ti6": "6 S at 2.42 to 2.47 Å and 2 Ti at 3.00 and 3.10 Å [TiS₆ octahedron, angles 82 to 98°]", "O1, O2 and O3": "2 Ti at 1.94 to 1.96 Å (98 to 102° apart) and 2 La at 2.49 to 2.52 Å", "S1": "3 Ti (1 at 2.52 and 2 at 2.63 Å) and 2 La at 2.93 Å", "S2": "1 Ti at 2.25 Å and 2 La at 2.88 Å", "S3, S8 and S9": "1 Ti at 2.31 to 2.47 Å and 4 La at 2.98 to 3.10 Å", "S4": "5 Ti (2 at 2.59, 2 at 2.65 and 1 at 2.71 Å)", "S5": "2 Ti at 2.58 and 2.92 Å and 4 La (2 at 3.12 and 2 at 3.20 Å)", "S6": "2 Ti at 2.74 and 2.87 Å and 4 La (2 at 3.11 and 2 at 3.25 Å)", "S7 and S10": "2 Ti at 2.32 to 2.46 Å (78 to 102° apart) and 2 La at 2.92 to 3.04 Å", "S11": "3 Ti (1 at 2.37 and 2 at 2.43 Å) and 2 La at 3.05 and 3.13 Å"}, "shortest_distances_of_other_pairs_Å": {"La–Ti": 3.64, "La–La": 3.97}, "lowest_mixture_of_other_formulas": [{"formula": "La20Ti11O6S44", "space_group": "Pmmn", "share_of_atoms": 0.704, "formation_energy_eV_per_atom": -2.367, "structure_is_from": "the Materials Project"}, {"formula": "Ti3S4", "space_group": "P6_3/m", "share_of_atoms": 0.243, "formation_energy_eV_per_atom": -1.663, "structure_is_by_analogy": true}, {"formula": "TiO2", "space_group": "I4_1/amd", "share_of_atoms": 0.052, "formation_energy_eV_per_atom": -3.326, "structure_is_from": "the Materials Project"}], "energy_above_that_mixture_meV_per_atom": 18}, "notes_on_the_results": {"notes": ["The crystal's relaxation moved far from the starting structure.", "The crystal's relaxation began in space group Pm with 46 atoms in the primitive cell, and ended within 0.03 Å of the higher symmetry of space group Amm2.", "Through its 1 O and 8 S, La1 shares faces with 4 La and 1 Ti, edges with 4 Ti, and corners with 7 La and 3 Ti. Through its 1 O and 8 S, La2 shares faces with 4 La and 3 Ti, edges with 4 Ti, and corners with 7 La and 1 Ti. Through its 1 O and 8 S, La3 shares faces with 4 La and 2 Ti, edges with 4 Ti, and corners with 7 La and 2 Ti. Through its 0 to 2 O and 4 to 6 S, each Ti shares faces with 0 to 8 La and 0 to 2 Ti, edges with 0 to 8 La and 0 to 2 Ti, and corners with 0 to 8 La and 2 to 8 Ti (Ti–S–Ti 124 to 176°).", "The formation energy is relative to double hcp La, ω-Ti (lower in r²SCAN than its usual form), O₂ molecules and orthorhombic S₈.", "The TiO₂ in the mixture lies 14 meV per atom below its usual form, which is in space group P4_2/mnm (COD 9001681).", "Another structure of this formula, one from the Materials Project in space group Pm, is level with the crystal, and has nearly the same volume.", "The band gap runs from the top of the valence bands at the zone-boundary point k = (0.5, 0, 0) in the minority spin to the bottom of the conduction bands at the zone-boundary point k = (0.5, 0, 1) in the other. The least direct gap within one spin lies at the zone-boundary point k = (0.5, 0, 0). Here k is in the reciprocal axes of the conventional cell.", "Without a U, the gap in r²SCAN of a compound with moments on an open d shell can be several times too narrow."]}, "run_times": {"relaxation_and_ground_state": ["The learned potential PET-MAD, first guess at the structure, which DFT may not use (46 atoms): 16 s on 4 vCPUs (AMD EPYC).", "r²SCAN single point, 56 runs: from 24 s (46 atoms, 16 k-points, spin-polarised, light settings) to 5.0 min (92 atoms, 18 k-points, spin-polarised, light settings) on 16 vCPUs, summing to 1.7 h.", "r²SCAN relaxation, 7 runs (spin-polarised): from 2.1 min (46 atoms, 24 k-points, 9 steps) to 11 min (46 atoms, 24 k-points, 12 steps) on 16 vCPUs, summing to 42 min.", "r²SCAN single point (92 atoms, 24 k-points, spin-polarised, light settings): 15 min on 16 vCPUs (Intel Xeon).", "r²SCAN single point with band energies, 2 runs (46 atoms, 48 k-points, spin-polarised): 4.9 min (bands at 23 k-points) and 9.4 min (bands at 47 k-points) on 16 vCPUs (Intel Xeon).", "Together these used 46 vCPU-hours."]}}